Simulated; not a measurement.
{"material": "R-3m Sb(0001) on Pm-3m NiAl(110)", "family": "joints between two conductors", "design": {"substrate": "NiAl", "film": "Sb", "fit": 1}, "method": "One abrupt interface between two stoichiometric slabs in vacuum, at 0 K, with the film strained to the substrate. Indices are on the axes of each space group's standard setting. Each crystal was relaxed beforehand in r²SCAN+rVV10 in VASP. The learned potential PET-MAD ranked its faces and endings, and with D3 chose the arrangement, and but for magnetic metals and some other magnets set the film's thinning and inner displacements and each slab's far face, which DFT holds as they are. r²SCAN+rVV10 in our DFT code (PAW, 480 eV, dipole correction) relaxed up to 6 Å on each side of the interface, and the same atoms of each slab alone, for up to three pairs of endings. The values are those of the pair with the highest work of separation less the cost of its two cuts, which is the potential's less what the bare slabs gain in DFT.", "check_against_measurements": {"summary": "The works were compared with published values for 30 pairs. The 6 pairs of solid elements, whose values rest on estimated surface energies, were 0.27 J/m² off (root mean square), but the 24 of a metal on a carbide, nitride or boride, mostly measured as liquid drops and then raised by 28% (the median by which the solid metals' calculated surface energies exceed their liquids' measured surface tensions), were 1.3 J/m² too high on average, and their differences hardly beat predicting none (1.15 against 1.26 J/m²). The work functions of 41 faces, nearly all of elements, were 0.31 eV off, and 0.11 eV too low on average. Works between other compounds, and the distance, are unchecked. About a fifth of the library was added after this comparison: most of its magnets, ordered alloys and semimetals, every crystal of over 24 atoms, and those with Pr, Nd or a noble gas.", "properties": {"work of separation": {"bar": "missed, with an error in a change of 1.18 J/m², against a bar of 0.45 and 1.44 for predicting no change", "least_change_taken_as_resolved": "1.45 J/m²"}, "contact potential": {"bar": "missed, with an error in a change of 0.41 eV, against a bar of 0.30 and 0.82 for predicting no change", "least_change_taken_as_resolved": "0.45 eV"}}}, "warnings": ["Nothing tests how far the two crystals would react in time, or whether this interface could be grown. Other faces, endings or oxygen contents can give very different values."], "caution": "Some of these results are doubtful; see the notes after them.", "substrate": {"formula": "NiAl", "space_group": "Pm-3m", "lattice_lengths_A": [2.857, 2.857, 2.857], "face": "(110)", "cells_in_the_ending": 1, "outer_planes_before_relaxing": "NiAl, NiAl at 2.0 Å", "on_the_relaxed_bare_face": "each element's outermost atom lies at a depth of 0.0 Å for Al and 0.2 Å for Ni", "bare_work_function_eV": 4.91}, "film": {"formula": "Sb", "space_group": "R-3m", "lattice_lengths_A": [4.33, 4.33, 11.337], "face": "(0001)", "cells_in_the_ending": 1, "outer_planes_before_relaxing": "Sb, Sb at 1.5 Å", "note": "The lattice lengths are the unstrained crystal's, and the bare levels the strained film's.", "bare_work_function_eV": 4.27}, "fit": "10 cells of Sb(0001) on 14 of NiAl(110), with [2-1-10] along [2-21], in 161.6 Å² and 248 atoms; the film is strained by +0.8% and −1.2% in the plane and +0.3% along its normal", "values": {"work_of_separation_J_per_m2": 1.04, "shortest_distance_across_A": 2.46, "contact_potential_eV": -0.64}, "standard_errors": {}, "definitions": {"work_of_separation_J_per_m2": "The energy to part the interface into two relaxed slabs, with the film still strained.", "shortest_distance_across_A": "The shortest distance between an atom of the substrate and one of the film.", "contact_potential_eV": "The film's work function less the substrate's, on the bare faces that join."}, "search": ["the learned potential PET-MAD, with D3's dispersion, relaxed 32 placings, and has a work of separation of 1.16 J/m² for this one", "NiAl ends, before relaxing and in one cell of its face, in NiAl, NiAl at 2.0 Å", "Sb ends, before relaxing and in one cell of its face, in Sb, Sb at 1.5 Å"], "other_endings": [], "bonding": "shortest distance across 2.46 Å (Sb–Ni, the film's atom first); contacts within 1.17 times their covalent radii and 0.7 Å of both atoms' shortest: Sb–Ni 7.4 per nm² at 2.46–2.78 Å, Sb–Al 4.9 per nm² at 2.69–3.04 Å", "structure": {"cell_A": [[2.857, 8.082, 0.0], [-17.143, 8.082, 0.0], [0.0, 0.0, 38.4]], "symbols": "Ni Al Ni Al Ni Al Ni Al Ni Al Ni Al Ni Al Ni Al Ni Al Ni Al Ni Al Ni Al Ni Al Ni Al Ni Al Ni Al Ni Al Ni Al Ni Al Ni Al Ni Al Ni Al Ni Al Ni Al Ni Al Ni Al Ni Al Ni Al Ni Al Ni Al Ni Al Ni Al Ni Al Ni Al Ni Al Ni Al Ni Al Ni Al Ni Al Ni Al Ni Al Ni Al Ni Al Ni Al Ni Al Ni Al Ni Al Ni Al Ni Al Ni Al Ni Al Ni Al Ni Al Ni Al Ni Al Ni Al Ni Al Ni Al Ni Al Ni Al Ni Al Ni Al Ni Al Ni Al Ni Al Ni Al Ni Al Ni Al Ni Al Ni Al Ni Al Ni Al Ni Al Ni Al Ni Al Ni Al Ni Al Ni Al Ni Al Ni Al Ni Al Ni Al Ni Al Ni Al Sb Sb Sb Sb Sb Sb Sb Sb Sb Sb Sb Sb Sb Sb Sb Sb Sb Sb Sb Sb Sb Sb Sb Sb Sb Sb Sb Sb Sb Sb Sb Sb Sb Sb Sb Sb Sb Sb Sb Sb Sb Sb Sb Sb Sb Sb Sb Sb Sb Sb Sb Sb Sb Sb Sb Sb Sb Sb Sb Sb Sb Sb Sb Sb Sb Sb Sb Sb Sb Sb Sb Sb Sb Sb Sb Sb Sb Sb Sb Sb", "substrate_atoms": 168, "positions_from_the_learned_potential_A": [[-14.29, 10.1, 6.66], [-12.86, 8.09, 6.52], [-14.29, 8.08, 8.64], [-12.86, 10.1, 8.58], [-14.29, 10.1, 10.61], [-12.86, 8.08, 10.62], [-14.29, 8.07, 12.62], [-12.86, 10.1, 12.62], [-14.3, 10.06, 14.61], [-12.87, 8.06, 14.62], [-14.27, 8.0, 16.61], [-12.89, 10.08, 16.63], [-14.29, 14.14, 6.66], [-12.86, 12.13, 6.52], [-14.29, 12.12, 8.64], [-12.86, 14.14, 8.58], [-14.29, 14.14, 10.61], [-12.86, 12.12, 10.62], [-14.29, 12.12, 12.63], [-12.86, 14.13, 12.63], [-14.31, 14.1, 14.64], [-12.88, 12.09, 14.65], [-14.35, 12.06, 16.63], [-12.86, 14.05, 16.64], [-11.43, 10.1, 6.66], [-10.0, 8.09, 6.52], [-11.43, 8.08, 8.64], [-10.0, 10.1, 8.58], [-11.43, 10.1, 10.61], [-10.0, 8.08, 10.62], [-11.43, 8.08, 12.62], [-10.0, 10.1, 12.63], [-11.44, 10.1, 14.64], [-10.0, 8.11, 14.64], [-11.46, 8.1, 16.6], [-10.0, 10.1, 16.65], [-11.43, 14.14, 6.66], [-10.0, 12.13, 6.52], [-11.43, 12.12, 8.64], [-10.0, 14.14, 8.58], [-11.43, 14.14, 10.61], [-10.0, 12.12, 10.62], [-11.43, 12.12, 12.64], [-10.01, 14.14, 12.62], [-11.43, 14.1, 14.64], [-9.99, 12.11, 14.64], [-11.44, 12.07, 16.66], [-9.98, 14.06, 16.63], [-8.57, 6.06, 6.66], [-7.14, 4.04, 6.52], [-5.72, 12.12, 8.64], [-7.14, 6.06, 8.58], [-8.57, 6.06, 10.61], [-7.14, 4.04, 10.62], [-8.56, 4.05, 12.62], [-7.13, 6.07, 12.63], [-8.57, 6.11, 14.63], [-7.13, 4.11, 14.63], [-8.59, 4.14, 16.59], [-7.14, 6.15, 16.65], [-8.57, 10.1, 6.66], [-7.14, 8.09, 6.52], [-8.57, 8.08, 8.64], [-7.14, 10.1, 8.58], [-8.57, 10.1, 10.61], [-7.14, 8.08, 10.62], [-8.57, 8.09, 12.63], [-7.14, 10.11, 12.62], [-8.55, 10.12, 14.64], [-7.12, 8.12, 14.64], [-8.55, 8.14, 16.65], [-7.1, 10.13, 16.63], [-11.43, 6.06, 6.66], [-7.14, 12.13, 6.52], [-8.57, 12.12, 8.64], [-10.0, 6.06, 8.58], [-11.43, 6.06, 10.61], [-7.14, 12.12, 10.62], [-8.57, 12.13, 12.62], [-10.0, 6.07, 12.62], [-11.43, 6.07, 14.61], [-7.13, 12.15, 14.62], [-8.53, 12.13, 16.61], [-10.01, 6.15, 16.62], [-5.71, 6.06, 6.66], [-4.29, 4.04, 6.52], [-5.72, 4.04, 8.64], [-4.29, 6.06, 8.58], [-5.71, 6.06, 10.61], [-4.29, 4.04, 10.62], [-5.7, 4.05, 12.63], [-4.28, 6.07, 12.62], [-5.68, 6.1, 14.64], [-4.27, 4.06, 14.66], [-5.7, 4.14, 16.64], [-4.24, 6.1, 16.65], [-5.71, 10.1, 6.66], [-4.29, 8.09, 6.52], [-5.72, 8.08, 8.64], [-4.29, 10.1, 8.58], [-5.71, 10.1, 10.61], [-4.29, 8.08, 10.62], [-5.71, 8.09, 12.62], [-4.28, 10.12, 12.61], [-5.7, 10.15, 14.6], [-4.27, 8.12, 14.63], [-5.66, 8.16, 16.59], [-4.29, 10.26, 16.59], [-2.86, 6.06, 6.66], [-1.43, 4.04, 6.52], [-2.86, 4.04, 8.64], [-1.43, 6.06, 8.58], [-2.86, 6.06, 10.61], [-1.43, 4.04, 10.62], [-2.85, 4.04, 12.64], [-1.43, 6.06, 12.62], [-2.84, 6.09, 14.62], [-1.43, 4.02, 14.66], [-2.83, 4.01, 16.61], [-1.43, 6.06, 16.65], [-2.86, 10.1, 6.66], [-1.43, 8.09, 6.52], [-2.86, 8.08, 8.64], [-1.43, 10.1, 8.58], [-2.86, 10.1, 10.61], [-1.43, 8.08, 10.62], [-2.85, 8.09, 12.62], [-4.28, 2.03, 12.62], [-2.86, 10.15, 14.61], [-1.43, 8.1, 14.67], [-2.91, 8.14, 16.63], [-4.33, 2.05, 16.64], [0.0, 2.02, 6.66], [-15.72, 8.09, 6.52], [2.86, 8.08, 8.64], [-15.72, 10.1, 8.58], [0.0, 2.02, 10.61], [-15.72, 8.08, 10.62], [2.85, 8.07, 12.63], [-15.72, 10.09, 12.61], [0.0, 1.97, 14.61], [-15.72, 8.02, 14.63], [-14.29, 16.05, 16.64], [-15.72, 9.94, 16.59], [0.0, 6.06, 6.66], [1.43, 4.04, 6.52], [-0.0, 4.04, 8.64], [1.43, 6.06, 8.58], [0.0, 6.06, 10.61], [1.43, 4.04, 10.62], [-0.01, 4.04, 12.62], [1.42, 6.05, 12.63], [-0.03, 6.03, 14.62], [1.41, 4.0, 14.64], [0.04, 3.97, 16.64], [1.38, 6.02, 16.65], [-2.86, 2.02, 6.66], [1.43, 8.09, 6.52], [-0.0, 8.08, 8.64], [-1.43, 2.02, 8.58], [-2.86, 2.02, 10.61], [1.43, 8.08, 10.62], [-0.01, 8.08, 12.64], [-1.43, 2.01, 12.62], [-2.86, 2.01, 14.62], [1.41, 8.05, 14.66], [-0.01, 8.1, 16.63], [-1.39, 1.98, 16.63], [-7.67, 3.74, 31.88], [-4.34, 9.39, 30.37], [-6.7, 10.18, 28.04], [-6.23, 7.74, 26.55], [-4.32, 9.37, 24.28], [-6.71, 10.12, 22.76], [-4.79, 11.35, 20.52], [-4.25, 8.76, 18.89], [-0.53, 1.32, 31.88], [-14.34, 15.05, 30.37], [0.44, 7.76, 28.04], [0.92, 5.32, 26.55], [-14.32, 15.03, 24.28], [0.46, 7.81, 22.75], [-0.34, 1.5, 20.63], [-14.2, 15.27, 19.07], [-1.96, 8.59, 31.88], [-1.48, 6.16, 30.37], [-3.85, 6.95, 28.04], [-3.37, 4.51, 26.55], [-1.47, 6.14, 24.28], [-3.82, 6.92, 22.76], [-1.89, 8.51, 20.74], [-1.38, 6.09, 19.33], [-6.25, 7.79, 31.88], [-5.76, 5.35, 30.37], [-8.13, 6.14, 28.04], [-7.65, 3.7, 26.55], [-5.75, 5.33, 24.28], [-8.18, 6.09, 22.71], [-6.22, 7.39, 20.58], [-5.73, 4.88, 19.07], [-11.96, 14.25, 31.88], [-11.48, 11.82, 30.37], [-13.85, 12.61, 28.04], [-13.37, 10.17, 26.55], [-11.47, 11.79, 24.28], [-13.79, 12.61, 22.74], [-11.85, 14.31, 20.61], [-11.39, 11.84, 19.12], [0.9, 5.36, 31.88], [-15.76, 11.01, 30.37], [-0.99, 3.72, 28.04], [-0.51, 1.28, 26.55], [-15.75, 10.98, 24.28], [-0.97, 3.73, 22.78], [1.07, 5.52, 20.7], [-15.64, 11.41, 18.89], [-3.39, 4.55, 31.88], [-2.91, 2.12, 30.37], [-5.27, 2.91, 28.04], [-1.94, 8.55, 26.55], [-2.9, 2.09, 24.28], [-5.32, 2.91, 22.76], [-3.32, 4.42, 20.71], [-2.84, 2.01, 19.05], [-9.1, 11.02, 31.88], [-8.62, 8.59, 30.37], [-10.99, 9.37, 28.04], [-10.51, 6.94, 26.55], [-8.61, 8.56, 24.28], [-11.0, 9.34, 22.69], [-9.05, 10.85, 20.6], [-8.56, 8.35, 19.11], [-13.39, 10.21, 31.88], [-12.91, 7.78, 30.37], [-15.27, 8.57, 28.04], [-11.94, 14.21, 26.55], [-12.9, 7.75, 24.28], [-15.3, 8.57, 22.76], [-13.36, 10.26, 20.56], [-12.84, 7.9, 18.83], [-10.53, 6.98, 31.88], [-7.19, 12.63, 30.37], [-9.56, 13.42, 28.04], [-9.08, 10.98, 26.55], [-7.18, 12.6, 24.28], [-9.58, 13.38, 22.76], [-10.51, 6.76, 20.53], [-7.13, 12.34, 18.84]], "relaxed_positions_A": [[-14.29, 10.1, 6.66], [-12.86, 8.09, 6.52], [-14.29, 8.08, 8.64], [-12.86, 10.1, 8.58], [-14.29, 10.1, 10.61], [-12.86, 8.08, 10.62], [-14.28, 8.09, 12.61], [-12.85, 10.11, 12.64], [-14.31, 10.09, 14.65], [-12.86, 8.07, 14.63], [-14.25, 8.0, 16.63], [-12.9, 10.1, 16.65], [-14.29, 14.14, 6.66], [-12.86, 12.13, 6.52], [-14.29, 12.12, 8.64], [-12.86, 14.14, 8.58], [-14.29, 14.14, 10.61], [-12.86, 12.12, 10.62], [-14.29, 12.14, 12.63], [-12.86, 14.14, 12.64], [-14.3, 14.13, 14.68], [-12.87, 12.11, 14.66], [-14.35, 12.07, 16.64], [-12.86, 14.06, 16.67], [-11.43, 10.1, 6.66], [-10.0, 8.09, 6.52], [-11.43, 8.08, 8.64], [-10.0, 10.1, 8.58], [-11.43, 10.1, 10.61], [-10.0, 8.08, 10.62], [-11.43, 8.08, 12.62], [-10.0, 10.1, 12.65], [-11.44, 10.11, 14.68], [-10.0, 8.11, 14.65], [-11.48, 8.1, 16.63], [-10.0, 10.11, 16.67], [-11.43, 14.14, 6.66], [-10.0, 12.13, 6.52], [-11.43, 12.12, 8.64], [-10.0, 14.14, 8.58], [-11.43, 14.14, 10.61], [-10.0, 12.12, 10.62], [-11.43, 12.13, 12.63], [-10.0, 14.14, 12.64], [-11.41, 14.12, 14.68], [-9.99, 12.11, 14.66], [-11.44, 12.07, 16.7], [-9.98, 14.05, 16.67], [-8.57, 6.06, 6.66], [-7.14, 4.04, 6.52], [-5.72, 12.12, 8.64], [-7.14, 6.06, 8.58], [-8.57, 6.06, 10.61], [-7.14, 4.04, 10.62], [-8.57, 4.03, 12.61], [-7.14, 6.06, 12.64], [-8.58, 6.09, 14.66], [-7.14, 4.09, 14.65], [-8.61, 4.14, 16.63], [-7.14, 6.15, 16.67], [-8.57, 10.1, 6.66], [-7.14, 8.09, 6.52], [-8.57, 8.08, 8.64], [-7.14, 10.1, 8.58], [-8.57, 10.1, 10.61], [-7.14, 8.08, 10.62], [-8.57, 8.07, 12.63], [-7.15, 10.09, 12.63], [-8.55, 10.11, 14.69], [-7.13, 8.1, 14.66], [-8.55, 8.15, 16.7], [-7.09, 10.12, 16.66], [-11.43, 6.06, 6.66], [-7.14, 12.13, 6.52], [-8.57, 12.12, 8.64], [-10.0, 6.06, 8.58], [-11.43, 6.06, 10.61], [-7.14, 12.12, 10.62], [-8.57, 12.12, 12.62], [-10.0, 6.06, 12.63], [-11.42, 6.07, 14.66], [-7.13, 12.14, 14.63], [-8.5, 12.13, 16.64], [-10.0, 6.16, 16.65], [-5.71, 6.06, 6.66], [-4.29, 4.04, 6.52], [-5.72, 4.04, 8.64], [-4.29, 6.06, 8.58], [-5.71, 6.06, 10.61], [-4.29, 4.04, 10.62], [-5.71, 4.04, 12.63], [-4.28, 6.05, 12.64], [-5.7, 6.07, 14.68], [-4.28, 4.05, 14.67], [-5.71, 4.15, 16.69], [-4.24, 6.08, 16.67], [-5.71, 10.1, 6.66], [-4.29, 8.09, 6.52], [-5.72, 8.08, 8.64], [-4.29, 10.1, 8.58], [-5.71, 10.1, 10.61], [-4.29, 8.08, 10.62], [-5.71, 8.07, 12.63], [-4.29, 10.1, 12.61], [-5.69, 10.13, 14.63], [-4.28, 8.09, 14.64], [-5.65, 8.15, 16.61], [-4.28, 10.26, 16.62], [-2.86, 6.06, 6.66], [-1.43, 4.04, 6.52], [-2.86, 4.04, 8.64], [-1.43, 6.06, 8.58], [-2.86, 6.06, 10.61], [-1.43, 4.04, 10.62], [-2.85, 4.04, 12.64], [-1.43, 6.06, 12.62], [-2.83, 6.06, 14.65], [-1.42, 4.02, 14.67], [-2.82, 4.0, 16.61], [-1.43, 6.05, 16.69], [-2.86, 10.1, 6.66], [-1.43, 8.09, 6.52], [-2.86, 8.08, 8.64], [-1.43, 10.1, 8.58], [-2.86, 10.1, 10.61], [-1.43, 8.08, 10.62], [-2.85, 8.08, 12.63], [-4.28, 2.02, 12.63], [-2.89, 10.12, 14.62], [-1.44, 8.1, 14.68], [-2.92, 8.12, 16.65], [-4.35, 2.05, 16.66], [0.0, 2.02, 6.66], [-15.72, 8.09, 6.52], [2.86, 8.08, 8.64], [-15.72, 10.1, 8.58], [0.0, 2.02, 10.61], [-15.72, 8.08, 10.62], [2.85, 8.09, 12.63], [-15.71, 10.1, 12.62], [0.03, 2.0, 14.62], [-15.71, 8.03, 14.65], [-14.29, 16.05, 16.67], [-15.72, 9.93, 16.62], [0.0, 6.06, 6.66], [1.43, 4.04, 6.52], [-0.0, 4.04, 8.64], [1.43, 6.06, 8.58], [0.0, 6.06, 10.61], [1.43, 4.04, 10.62], [-0.0, 4.05, 12.63], [1.43, 6.07, 12.64], [-0.03, 6.05, 14.65], [1.42, 4.03, 14.64], [0.05, 3.98, 16.64], [1.38, 6.03, 16.67], [-2.86, 2.02, 6.66], [1.43, 8.09, 6.52], [-0.0, 8.08, 8.64], [-1.43, 2.02, 8.58], [-2.86, 2.02, 10.61], [1.43, 8.08, 10.62], [-0.01, 8.09, 12.64], [-1.43, 2.02, 12.63], [-2.86, 2.01, 14.67], [1.42, 8.07, 14.67], [-0.01, 8.1, 16.63], [-1.38, 1.98, 16.65], [-7.7, 3.75, 31.98], [-4.36, 9.39, 30.48], [-6.72, 10.18, 28.15], [-6.25, 7.74, 26.66], [-4.34, 9.37, 24.39], [-6.71, 10.14, 22.86], [-4.81, 11.35, 20.58], [-4.27, 8.74, 18.88], [-0.55, 1.32, 31.98], [-14.36, 15.05, 30.48], [0.42, 7.76, 28.15], [0.9, 5.32, 26.66], [-14.34, 15.03, 24.39], [0.44, 7.8, 22.81], [-0.41, 1.49, 20.67], [-14.23, 15.28, 19.09], [-1.98, 8.59, 31.98], [-1.5, 6.16, 30.48], [-3.87, 6.95, 28.15], [-3.39, 4.51, 26.66], [-1.49, 6.14, 24.39], [-3.83, 6.92, 22.83], [-1.93, 8.52, 20.77], [-1.4, 6.08, 19.38], [-6.27, 7.79, 31.98], [-5.78, 5.35, 30.48], [-8.15, 6.14, 28.15], [-7.68, 3.7, 26.66], [-5.77, 5.33, 24.39], [-8.16, 6.09, 22.79], [-6.25, 7.41, 20.62], [-5.76, 4.88, 19.1], [-11.98, 14.25, 31.98], [-11.5, 11.82, 30.48], [-13.87, 12.61, 28.15], [-13.39, 10.17, 26.66], [-11.49, 11.79, 24.39], [-13.81, 12.59, 22.82], [-11.9, 14.33, 20.64], [-11.39, 11.85, 19.16], [0.88, 5.36, 31.98], [-15.79, 11.01, 30.48], [-1.01, 3.72, 28.15], [-0.53, 1.28, 26.66], [-15.77, 10.98, 24.39], [-0.98, 3.71, 22.87], [1.05, 5.52, 20.72], [-15.61, 11.41, 18.9], [-3.41, 4.55, 31.98], [-2.93, 2.12, 30.48], [-5.3, 2.91, 28.15], [-1.96, 8.55, 26.66], [-2.92, 2.1, 24.39], [-5.31, 2.91, 22.86], [-3.37, 4.41, 20.74], [-2.84, 2.02, 19.07], [-9.12, 11.02, 31.98], [-8.64, 8.59, 30.48], [-11.01, 9.37, 28.15], [-10.53, 6.94, 26.66], [-8.63, 8.56, 24.39], [-10.99, 9.33, 22.77], [-9.07, 10.86, 20.64], [-8.58, 8.35, 19.15], [-13.41, 10.21, 31.98], [-12.93, 7.78, 30.48], [-15.3, 8.57, 28.15], [-11.96, 14.21, 26.66], [-12.92, 7.75, 24.39], [-15.3, 8.54, 22.86], [-13.36, 10.28, 20.58], [-12.82, 7.89, 18.87], [-10.55, 6.98, 31.98], [-7.21, 12.63, 30.48], [-9.58, 13.42, 28.15], [-9.1, 10.98, 26.66], [-7.2, 12.6, 24.39], [-9.58, 13.38, 22.85], [-10.53, 6.77, 20.58], [-7.12, 12.34, 18.89]], "largest_force_eV_per_A": 0.013}, "notes_on_the_results": {"warnings": ["Sb has few states at its Fermi level, which its faces, strain or doping can therefore move, and it's calculated without spin–orbit coupling."]}, "run_times": ["structure search with the learned potential PET-MAD and D3 (248 atoms): 267 s on 16 vCPUs (AMD EPYC).", "r²SCAN+rVV10 relaxation of a slab in our DFT code, 3 runs (80 to 248 atoms): 89 to 1,066 s each on 16 vCPUs (AMD EPYC, Intel Xeon).", "r²SCAN+rVV10 single point of a slab in our DFT code, 2 runs (168 to 248 atoms): 158 to 1,167 s each on 60 vCPUs (AMD EPYC, Intel Xeon).", "r²SCAN+rVV10 single point of a slab in our DFT code (80 atoms): 274 s on 16 vCPUs (AMD EPYC)."]}